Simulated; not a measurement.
{"formula": "CuIr2O6", "space_group": "P4_2/mnm", "property": "magnetic moments under pressure", "method": {"name": "r²SCAN, from cells of slightly less and more volume with the shape and atoms relaxed, at 0 K", "program": "dft", "known_error": "In our tests of r²SCAN on three strongly magnetic metals, the net moment's fall with pressure was within 12% of the measured one in two of them, but three times too small in YFe₂, and in 29 crystals whose d ln m/d ln V was 1 or more, another meta-GGA found no magnetic order in half, and typically differed by a factor of two in the rest."}, "notes": ["The values leave out spin–orbit coupling.", "The remaining notes are on the crystal's structure and ground state.", "Without a U, r²SCAN can turn an insulating oxide or halide with moments into a metal.", "r²SCAN can give a metal moments that are too large, or that the real one lacks, and can choose the wrong order."], "caution": "The crystal's structure or ground state is in some doubt; see the notes after the results.", "structure": {"cell": {"a": 4.479, "c": 9.284}, "sites": [["Cu", "2a", 0, 0, 0], ["Ir", "4e", 0, 0, 0.3327], ["O", "4f", 0.3095, 0.3095, 0], ["O", "8j", 0.3028, 0.3028, 0.3314]], "relaxed_in": "r²SCAN", "starting_structure": "a guess, made by putting other elements into another crystal's structure, and relaxing or resizing it with learned potentials"}, "values": {"log_moment_slope_with_log_volume": 2.58, "hydrostatic_bulk_modulus_GPa": 236}, "ground_state": {"method": "r²SCAN", "program": "dft", "energy_above_hull_meV_per_atom": 0, "magnetic_order": "antiferromagnetic"}, "notes_on_the_results": {"notes": ["With 2% less and more volume (steps of 0.02 in ln V), and the shape and atoms relaxed, in the same magnetic order, the pressure changes by +4.88 and −4.58 GPa, which is a bulk modulus of 236 GPa. Each 1% of volume changes a by 0.41% and c by 0.19%.", "The integral of the spin density's size, which is 0.21 μB per atom, changes by −5.42% when squeezed and by +4.92% when stretched, so d ln m/d ln V is 2.58.", "The remaining notes are on the crystal's structure and ground state.", "In its magnetic order, a distortion strains the crystal by up to 0.4% and shifts atoms by up to 0.03 Å, which is averaged out in the structure that is given."]}, "run_times": {"this_property": ["r²SCAN relaxation in a fixed cell, 9 runs (36 atoms, 240 k-points, spin-polarised): from 93 s (3 steps) to 3.2 min (4 steps) on 16 vCPUs (AMD EPYC), summing to 20 min."]}}